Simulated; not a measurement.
{"formula": "NiSeO3", "space_group": "C2/m", "property": "relaxed structure and formation energy", "method": {"name": "r²SCAN+U+rVV10 (U = 2.4 eV on Ni)", "program": "dft", "known_error": "On oxides and halides with a U in our tests, it missed measured formation enthalpies by 0.03 eV per atom and volumes by 2% on average. Its competing phases and elements may have used any of our builds. Put on one zero, their energies agreed within 0.13 meV per atom in nine of ten, but about one magnetic run in fifty ended in another state."}, "notes": ["A learned potential took the relaxation's first steps, and DFT finished it. No distortion of lower symmetry was looked for, except any that an order of spins or orbitals brings, so the crystal may be unstable against one.", "The hull is built from a list of measured and predicted phases of these elements, in the same method. Most of those were relaxed by a learned potential and then loosely by DFT, which in a few left the potential's cell as it was.", "The energies of the metals with a U, and of O₂, F₂ and Cl₂, each have a shift that is fitted to measured formation enthalpies.", "A label such as O1 counts that element's sites, in the structure's order.", "The formation energy is relative to Ni's fitted energy, trigonal Se and O₂'s fitted energy.", "Its gap is called direct or indirect in the zone of the magnetic cell, which is twice as large as the crystal's primitive cell and folds its bands.", "In our tests on oxides of divalent Mn or Ni, the gap in r²SCAN with a U was mostly too narrow, by up to 1.8 eV.", "r²SCAN+U+rVV10 can choose the wrong magnetic order, or give one to a crystal that really has none."], "structure": {"cell": {"a": 6.069, "b": 7.515, "c": 5.9, "beta": 106.21}, "sites": [["Ni", "4e", 0.25, 0.25, 0], ["Se", "4i", 0.2106, 0, 0.3448], ["O", "4i", 0.3392, 0, 0.1171], ["O", "8j", 0.0517, 0.1876, 0.2489]], "relaxed_in": "r²SCAN+U+rVV10 (U = 2.4 eV on Ni)", "before_relaxation": {"source": "a calculated one from the Alexandria database", "space_group": "C2/m", "cell": {"a": 6.203, "b": 7.644, "c": 6.359, "beta": 106.95}, "sites": [["Ni", "4e", 0.25, 0.25, 0], ["Se", "4i", 0.2078, 0, 0.3227], ["O", "4i", 0.3365, 0, 0.1109], ["O", "8j", 0.0515, 0.1887, 0.2351]]}}, "values": {"formation_energy_eV_per_atom": -0.984, "energy_above_hull_meV_per_atom": 90, "band_gap_eV": 3.03, "gap_is_direct": true, "least_direct_gap_eV": 3.03, "density_g_per_cm3": 4.77, "volume_Å3_per_atom": 12.92, "magnetic_order": "antiferromagnetic", "kind_of_order_is_decided_in_this_method": true, "net_moment_μB_per_formula_unit": 0.0, "dimensions_of_bonding": 2, "is_polar": false, "nearest_neighbours_Å": {"Se–O": 1.71, "Ni–O": 2.02}, "neighbours": {"Ni": "6 O (2 at 2.02, 2 at 2.06 and 2 at 2.19 Å) [NiO₆ octahedron, angles 74 to 106°]", "Se": "3 O (2 at 1.71 and 1 at 1.73 Å) [SeO₃ trigonal pyramid]", "O1": "1 Se at 1.73 Å and 2 Ni at 2.02 Å", "O2": "1 Se at 1.71 Å and 2 Ni at 2.06 and 2.19 Å"}, "shortest_distances_of_other_pairs_Å": {"Ni–Ni": 3.03}, "lowest_mixture_of_other_formulas": [{"formula": "NiSe2O5", "space_group": "Pbcn", "share_of_atoms": 0.8, "formation_energy_eV_per_atom": -0.984, "structure_is_from": "Alexandria"}, {"formula": "NiO", "space_group": "Fm-3m", "share_of_atoms": 0.2, "formation_energy_eV_per_atom": -1.23, "structure_is_from": "the Materials Project"}], "energy_above_that_mixture_meV_per_atom": 50}, "measured": ["Measured on NiSeO3 (phase not stated): formation enthalpy -135.6 kcal/mol (298 K)."], "notes_on_the_results": {"notes": ["Through its 6 O, Ni shares edges with 2 Ni and 2 Se, and corners with 2 Ni (Ni–O–Ni 137°) and 2 Se. Through its 3 O, Se shares edges with 2 Ni, and corners with 2 Ni.", "The strongest bonds, judged by their lengths, form layers, and the shortest contact between those is O–O at 3.20 Å.", "The crystal lies 90 meV per atom above another structure of this formula, one from the Materials Project in space group Pnma. That structure has a formation energy of −1.074 eV per atom and 10.9 Å³ per atom, and is listed with 20 atoms in its primitive cell. On its own mesh of k-points, that structure's gap is 3.4 eV in r²SCAN+U+rVV10 (a full calculation may find another magnetic order, and a gap that differs by about 1 eV). The Materials Project or the COD lists a sample in that space group.", "Occupations of the d shells' natural orbitals, out of 1 for each spin, with U = 2.4 eV on Ni: Ni, majority 1.00 × 3, 0.99 × 2 and minority 1.00 × 2, 0.99, 0.16, 0.12."]}, "run_times": {"relaxation_and_ground_state": ["The learned potential PET-OMat, first guess at the structure, which DFT may not use (10 atoms): 19 s on 4 vCPUs (AMD EPYC).", "r²SCAN+U+rVV10 single point, 5 runs (10 atoms): from 9 s (84 k-points, light settings) to 14 s (96 k-points, spin-polarised, light settings) on 4 vCPUs (Intel Xeon), summing to 62 s.", "r²SCAN+U+rVV10 single point, 14 runs (spin-polarised, light settings): from 4 s (10 atoms, 84 k-points) to 23 s (20 atoms, 108 k-points) on 16 vCPUs, summing to 2.1 min.", "r²SCAN+U+rVV10 relaxation, 6 runs (spin-polarised): from 8 s (20 atoms, 45 k-points, 2 steps) to 18 s (20 atoms, 144 k-points, 5 steps) on 16 vCPUs (AMD EPYC), summing to 72 s.", "r²SCAN+U+rVV10 single point with band energies, 3 runs (20 atoms, 144 k-points, spin-polarised): from 12 s (bands at 33 k-points) to 23 s (bands at 85 k-points) on 16 vCPUs (AMD EPYC), summing to 49 s.", "Together these used 71 vCPU-minutes."]}}